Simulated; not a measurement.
{"formula": "MoO3", "space_group": "Pnma", "property": "a calculation that gave no result", "of": "the optical frequencies, with the atoms that move in each", "method": {"name": "lattice dynamics at Γ, starting from the crystal as relaxed in optB88-vdW", "program": "VASP 6.6.1", "in_general": "The harmonic frequencies at the zone centre of the primitive cell are calculated in the ground state's own method and magnetic order, for a metal or an insulator. They leave out the longitudinal shift, anharmonicity and the rest of the zone, so they can't show that a crystal is stable. Against 15 or more crystals' measurements, r²SCAN's and HSE06's highest frequency was typically 2 or 3% off, more if soft. Our DFT code gives the force constants, or VASP the forces on displaced atoms, from which our own scripts take them. The scripts impose the crystal's symmetry and the acoustic sum rule, and find the modes."}, "notes": ["Its times may leave out other runs that it had begun."], "structure": {"cell": {"a": 14.149, "b": 3.706, "c": 3.918}, "sites": [["Mo", "4c", 0.1035, 0.25, 0.0727], ["O", "4c", 0.0875, 0.25, 0.5192], ["O", "4c", 0.2221, 0.25, 0.0323], ["O", "4c", 0.4345, 0.25, 0.4991]], "relaxed_in": "optB88-vdW", "starting_structure": "a measured one from the Crystallography Open Database"}, "notes_on_the_results": {"notes": ["VASP's energy converged, but its forces still moved by over 0.0005 eV/Å between restarts, which our script counted as an unconverged SCF. That test of ours is probably too strict here."]}, "run_times": {"this_calculation": ["VASP, optB88-vdW forces in one displaced cell for Γ phonons, 2 runs (16 atoms, 72 k-points): 2.3 to 3.3 min each on 16 vCPUs (AMD EPYC).", "VASP, optB88-vdW forces in one displaced cell for Γ phonons, with its SCF unconverged (16 atoms, 72 k-points): 4.2 min on 16 vCPUs (AMD EPYC).", "Together these used 2.6 vCPU-hours."]}}